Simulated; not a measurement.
{"formula": "Hg3SiS2F6", "space_group": "P-3m1", "property": "Seebeck coefficient against doping and temperature", "of": {"carriers": "holes"}, "method": {"name": "Boltzmann equation at a constant relaxation time, on r²SCAN's bands with spin–orbit coupling and without rVV10", "program": "The DFT code and BoltzTraP2 26.3.1", "known_error": "In our only tests with gaps over 1 eV in r²SCAN, on three oxides and TiCoSb, whose gaps reach 2.2 eV, it fell short of all 14 measured coefficients, typically by a third."}, "notes": ["BoltzTraP2 interpolated the bands from 101 k-points that symmetry leaves distinct, and misses further points near the edges by about 1 meV.", "Each mass is that of one parabolic band with as many holes and the same conductivity or Seebeck coefficient.", "The values without an axis are for grains of all orientations side by side.", "While one sign of carrier conducts, the coefficient depends on how the relaxation time changes with energy, and not on its length. The second set of values has scattering in proportion to the density of states, which in doped crystals missed measurements by more, nearly always falling short, and sometimes had the wrong sign.", "Doping only moves the Fermi level in the static crystal's bands, which is crude at 10²¹ per cm³. Phonon drag and polarons are left out, and whether the crystal can be so doped or so heated isn't calculated.", "The remaining notes are on the crystal's structure and ground state.", "The gap of a halide in r²SCAN+rVV10 is typically 25 to 35% too narrow, by our tests."], "caution": "Some of these results are doubtful; see the notes after them.", "values": {"net_doping_per_cm3": [1e+18, 1e+19, 1e+20, 1e+21], "seebeck_coefficient_microvolt_per_K": {"300 K": [743, 544, 347, 155], "600 K": [819, 620, 422, 227], "900 K": [858, 660, 462, 265]}, "seebeck_coefficient_with_scattering_by_density_of_states_microvolt_per_K": {"300 K": [702, 504, 307, 120], "600 K": [783, 584, 386, 193], "900 K": [831, 632, 434, 238]}, "seebeck_coefficient_by_axis_microvolt_per_K": {"a": {"300 K": [740, 542, 344, 154], "600 K": [819, 621, 423, 228], "900 K": [855, 657, 459, 261]}, "c": {"300 K": [762, 563, 364, 163], "600 K": [815, 617, 419, 221], "900 K": [882, 684, 486, 292]}}, "conductivity_over_relaxation_time_1e18_per_ohm_m_s": {"300 K": [0.0068, 0.068, 0.67, 5.9], "600 K": [0.0045, 0.045, 0.45, 4.2], "900 K": [0.0034, 0.034, 0.34, 3.2]}, "conductivity_over_relaxation_time_by_axis_1e18_per_ohm_m_s": {"a": {"300 K": [0.009, 0.09, 0.89, 7.7], "600 K": [0.006, 0.06, 0.59, 5.5], "900 K": [0.0045, 0.045, 0.45, 4.3]}, "c": {"300 K": [0.0023, 0.023, 0.23, 2.2], "600 K": [0.0016, 0.016, 0.15, 1.4], "900 K": [0.0012, 0.012, 0.12, 1.2]}}, "fermi_level_below_the_valence_band_top_eV": {"300 K": [-0.17, -0.11, -0.05, 0.02], "600 K": [-0.4, -0.28, -0.16, -0.03], "900 K": [-0.64, -0.46, -0.28, -0.1]}, "conductivity_mass_in_electron_masses": {"300 K": [4.2, 4.2, 4.2, 4.8], "600 K": [6.2, 6.2, 6.3, 6.8], "900 K": [8.3, 8.3, 8.3, 8.7]}, "seebeck_mass_in_electron_masses": {"300 K": [6.9, 6.9, 6.8, 6.4], "600 K": [6.2, 6.2, 6.2, 6.1], "900 K": [5.6, 5.6, 5.6, 5.5]}, "highest_power_factor_over_relaxation_time_1e10_W_per_m_K2_s": {"300 K": 14, "600 K": 22, "900 K": 23}, "doping_at_that_power_factor_per_cm3": {"300 K": 7e+20, "600 K": 1e+21, "900 K": 1e+21}, "seebeck_coefficient_at_that_power_factor_microvolt_per_K": {"300 K": 179, "600 K": 227, "900 K": 265}, "gap_of_these_bands_eV": 3.42}, "structure": {"cell": {"a": 7.291, "c": 4.421}, "sites": [["Hg", "3e", 0.5, 0, 0], ["Si", "1b", 0, 0, 0.5], ["S", "2d", "1/3", "2/3", 0.241], ["F", "6i", 0.1104, 0.8896, 0.282]], "relaxed_in": "r²SCAN+rVV10", "starting_structure": "a calculated one from the Materials Project"}, "ground_state": {"method": "r²SCAN+rVV10", "program": "dft", "energy_above_hull_meV_per_atom": 53, "magnetic_order": "none"}, "notes_on_the_results": {"notes": ["The bands have a gap of 3.42 eV, against a gap of 3.44 eV without spin–orbit coupling.", "Within 0.3 eV of their top, the valence bands have maxima at L (3 valleys), at H (one valley, 0.13 eV lower), at K (2 valleys, 0.15 eV lower), at a point near k = (0.33, 0.33, 0.36) (4 valleys, 0.18 eV lower) and further off at other points. Here k is in the reciprocal axes of the conventional cell. Valleys with a barrier of under 15 meV between them count as one.", "The highest power factor is sought among the dopings of 10¹⁷ to 10²¹ per cm³ that give the coefficient the carriers' own sign, and leave the Fermi level within 0.5 eV of the gap. At 600 and 900 K it is still rising at one of those limits.", "The remaining notes are on the crystal's structure and ground state.", "The crystal lies 53 meV per atom above another structure of this formula, one from Alexandria in space group C2/m."]}, "run_times": {"this_property": ["r²SCAN single point, 2 runs (12 atoms): 7 s (60 k-points) and 8 s (243 k-points) on 4 vCPUs (AMD EPYC).", "r²SCAN single point with band energies, 2 runs (12 atoms, 60 k-points): 7 s (bands at 14 k-points) and 11 s (bands at 45 k-points) on 4 vCPUs (AMD EPYC).", "r²SCAN+SOC single point with band energies, 2 runs (12 atoms, 60 k-points): 11 s (bands at 31 k-points) and 22 s (bands at 107 k-points) on 16 vCPUs (AMD EPYC).", "r²SCAN+SOC single point with band energies (12 atoms, 60 k-points, bands at 3 k-points): 18 s on 4 vCPUs (AMD EPYC).", "BoltzTraP2, band interpolation and Boltzmann transport (12 atoms, 13 bands, 101 irreducible k-points): 7 s on 4 vCPUs (AMD EPYC).", "BoltzTraP2, band interpolation and search for valleys (12 atoms, 13 bands, 101 irreducible k-points): 3 s on 4 vCPUs (AMD EPYC).", "Together these used 13 vCPU-minutes."]}}